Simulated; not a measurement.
{"step": "CH2NH2* → CHNH2* + H*", "face": "Mo₅Si₃(110)", "about": "Part of a network of reactions for the thermal atomic layer deposition of Mo5Si3 on itself. The slab was cut from the crystal at rev-vdW-DF2's lattice (a = 9.661, c = 4.905 Å), and is 6.8 Å thick, with its lowest 39% of atoms held and Si outermost. In rev-vdW-DF2 it had the lowest surface energy of 18 endings of 3 low-index faces that aren't polar, each in its smallest cell, at chemical potentials midway between those of the film's equilibria with its two neighbouring solids. In rev-vdW-DF2's tests of this slab with Cl, CO and an adatom, a finer k-mesh than the energies' moved an energy of adsorption by up to 0.01 eV (0.7%), a wider cell (where the site was the same) by 0.010 eV (0.5%), and more held layers by 0.11 eV (5.8%), where the percentages are of those energies' mean size.", "method": "Plane-wave PAW DFT in our DFT code. rev-vdW-DF2 made the structures and vibrations, from starts that learned potentials proposed, and r²SCAN+rVV10, optB88-vdW and RPBE are single points on those structures. optB88-vdW is close kin to rev-vdW-DF2, so their agreement shows little, and RPBE has no dispersion, so it binds large fragments too weakly. A star marks what is adsorbed. Each fragment is alone in its cell on a clean face, where a film that grows is crowded and rough. Energies are electronic, with no zero-point energy unless they say so. The slab is Mo30Si24, with its lowest 21 atoms held, in a cell of 1.01 nm² by 22.5 Å, with a dipole correction. Its k-mesh is 2×2 shifted for structures and 3×3 for energies, which are extrapolated from a Gaussian smearing of 0.2 eV. Each energy had a search for lower electronic states. rev-vdW-DF2's also tested for a magnet, and the other methods have spin only where it found one. Wavenumbers are with the slab held still, so by the reduced mass the stretch of a bond to one of its atoms is too low, by up to about half where that atom is much the lighter. Reactants and products are each at their lowest found, and apart, from runs that aren't among those timed here. Atoms count as bonded within 1.22 times the sum of their covalent radii plus 0.1 Å, and hollows of different stacking aren't told apart.", "search": "The learned potential PET-MAD began 18 scans and 40 guesses with the bonds half made, and refined the lowest, which it also tried at 24 other places. Another learned potential climbed from 32 copies of the lowest tops. DFT tried 3 of the lowest paths, and a lower one may exist. Moves between sites and conformers are taken to be faster than the step. One calculator jumped between all these structures, which is the likely cause of any warning on its trajectory's energy.", "known_errors": ["Against 15 barriers of small molecules on Ru, Rh, Ir and NiAl, derived from measurements (three are those of functionals that match molecular beams, one of them RPBE), the mean absolute error was 0.41 eV (46% of the mean size) in rev-vdW-DF2, 0.50 (55%) in r²SCAN+rVV10, 0.35 (39%) in optB88-vdW and 0.16 (18%) in RPBE. On average rev-vdW-DF2 put the 7 from the gas 0.56 eV (77%) too low, the 5 splittings on the surface 0.29 eV (31%) too low and the 3 recombinations 0.28 eV (22%) too high. In rev-vdW-DF2, 29 differences between them of over 0.2 eV (0.87 on average) were 58% off, and 86% had the right sign. So rev-vdW-DF2 missed our pass mark (0.2 eV and 25%, with differences under 50% off and 85% right in sign). RPBE met it. Trends between faces are barely tested. No measured case had a halogen, a precursor or a large ligand, or was on Mo or a silicide.", "A random 162 steps were searched again on PET-MAD alone, about three times as hard and from another seed. In rev-vdW-DF2 its top was over 0.1 eV lower (about 14% of a typical barrier) in 24, and that much higher in 11. Only 10 of the lower ones were converged saddles that lead to the products, and those were at most 0.5 eV lower.", "As a test of the program alone, VASP made r²SCAN+rVV10 single points on the same structures for 1099 steps of smaller fragments without spin. Its barriers differed from our DFT code's by a mean 0.004 eV (0.6% of their mean size), and by at most 0.03."], "outcome": "The top is a saddle that was converged on DFT's forces, with a negative curvature along its mode. DFT relaxations from its two sides gave the structures before and after it. Those could stop at 0.05 eV/Å, so either may be a shelf and no true minimum.", "top_above_the_reactants_eV": {"rev-vdW-DF2": 0.87, "r²SCAN+rVV10": 0.89, "optB88-vdW": 0.96, "RPBE": 0.98, "range": "0.11 eV, 12% of their mean size (0.09 eV without RPBE)"}, "reaction_energy_eV": {"rev-vdW-DF2": -0.06, "r²SCAN+rVV10": -0.17, "optB88-vdW": -0.02, "RPBE": -0.07, "range": "0.15 eV, of values near zero (0.15 eV without RPBE)", "signs": "too near zero to tell"}, "rates": {"about": "By transition-state theory, at kT/h over the highest in free energy of the top and the two sides, with no tunnelling, diffusion or count of equivalent paths. Where two fragments meet, a constant is per site, and is to be multiplied by both coverages. The adsorbate's atoms vibrate harmonically on a rigid slab, with imaginary modes and those under 50 cm⁻¹ raised to that, which understates the entropy of what is loosely bound.", "°C": [200, 300, 400], "forward": {"rev-vdW-DF2_zero_point_change_to_the_top_eV": -0.16, "rev-vdW-DF2_prefactor_over_the_top_at_300_°C_per_s": "1.2e+12", "log10_rate_constant_per_s": {"rev-vdW-DF2": [4.5, 5.8, 6.8], "r²SCAN+rVV10": [4.2, 5.6, 6.6], "optB88-vdW": [3.5, 5.0, 6.1], "RPBE": [3.3, 4.9, 6.0], "range": [1.2, 0.9, 0.8], "range_without_RPBE": [1.0, 0.8, 0.7]}}, "backward": {"rev-vdW-DF2_zero_point_change_to_the_top_eV": -0.05, "rev-vdW-DF2_prefactor_over_the_top_at_300_°C_per_s": "9.8e+12", "log10_rate_constant_per_s": {"rev-vdW-DF2": [3.6, 5.3, 6.5], "r²SCAN+rVV10": [2.1, 4.1, 5.4], "optB88-vdW": [3.0, 4.8, 6.1], "RPBE": [2.3, 4.3, 5.6], "range": [1.5, 1.2, 1.1], "range_without_RPBE": [1.5, 1.2, 1.1]}}}, "in_rev-vdW-DF2": {"apart": {"CH2NH2*": "C to 1 Mo; N to 1 Mo", "CHNH2*": "C to 2 Si; N to 1 Mo", "H*": "H to 2 Mo"}, "along_the_path": {"before": {"eV_against_the_top_on_the_structures_mesh": -0.66, "parting_C1–H2_Å": 1.14, "bonded": "C to 2 Mo; H to 1 Mo; N to 1 Si"}, "top": {"eV_against_the_top_on_the_structures_mesh": 0.0, "parting_C1–H2_Å": 1.77, "bonded": "C to 2 Mo; H to 1 Mo; N to 1 Si"}, "after": {"eV_against_the_top_on_the_structures_mesh": -0.24, "parting_C1–H2_Å": 2.48, "bonded": "C to 2 Mo; H to 1 Mo and 1 Si; N to 1 Si"}}, "at_the_top": {"bonds_to_the_slab_Å": {"C1–Mo(s)": [2.12, 2.23], "H2–Mo(s)": [1.73], "N4–Si(s)": [1.97]}, "own_bonds_Å": {"C1–H3": 1.1, "C1–N4": 1.5, "N4–H5": 1.04, "N4–H6": 1.04}, "bader_charge_e": -0.79, "bader_charges_e": {"C1": -0.23, "H2": -0.14, "H3": 0.03, "N4": -1.2, "H5": 0.38, "H6": 0.37}, "work_function_eV": {"clean": 4.92, "with_it": 4.28}, "d_band_centre_of_the_bonded_atoms_when_clean_eV": -0.32, "largest_move_of_a_slab_atom_Å": 0.21, "wavenumbers_cm-1": "755i 211 243 390 405 520 558 703 872 882 1065 1101 1246 1501 1786 2975 3183 3258", "structure_Å": "C1 0.00 0.00 0.73; H2 -1.70 -0.49 0.82; H3 -0.27 0.47 1.69; N4 1.02 -1.08 0.96; H5 0.62 -1.91 1.45; H6 1.83 -0.74 1.50; Mo(s) 0.55 1.22 -0.92; Mo(s) -1.38 -0.74 -0.86; Si(s) 1.59 -1.62 -0.84"}}, "run_times": ["a search for a fragment's poses with the learned potential PET-MAD (60 atoms): 207 s on 16 vCPUs (Intel Xeon).", "a search for a step's saddles with the learned potential PET-MAD (60 atoms): 746 s on 16 vCPUs (AMD EPYC).", "rev-vdW-DF2 search for a saddle and its ends in our DFT code, with the learned potential PET-MAD choosing the steps (60 atoms): 416 s on 16 vCPUs (AMD EPYC).", "rev-vdW-DF2 relaxation of a slab in our DFT code (54 atoms): 20 s on 16 vCPUs (AMD EPYC).", "rev-vdW-DF2 single point on a slab in our DFT code, with a search for lower electronic states, 3 runs (54 to 60 atoms): 14 to 477 s each on 16 vCPUs (AMD EPYC, Intel Xeon).", "r²SCAN+rVV10 single point on a slab in our DFT code, with a search for lower electronic states, 2 runs (54 to 60 atoms): 105 to 116 s each on 16 vCPUs (Intel Xeon).", "optB88-vdW single point on a slab in our DFT code, with a search for lower electronic states, 2 runs (54 to 60 atoms): 19 to 35 s each on 16 vCPUs (AMD EPYC).", "RPBE single point on a slab in our DFT code, with a search for lower electronic states, 2 runs (54 to 60 atoms): 16 to 30 s each on 16 vCPUs (AMD EPYC).", "searches for saddles and their ends with a learned potential, and not DFT (60 atoms): 12 s on one shared H100.", "rev-vdW-DF2 force constants of an adsorbate by finite differences in our DFT code (60 atoms): 343 s on 16 vCPUs (AMD EPYC)."]}